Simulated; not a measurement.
{"formula": "Mg8Ru", "space_group": "I4/mmm", "property": "orbital make-up of the electronic states", "method": {"name": "r²SCAN, with Löwdin's projections of the states", "program": "our DFT code", "known_error": "In our tests on 61 crystals, our DFT code and VASP agreed within 0.05 eV on a centre and 1 point on a share nine times in ten, but another choice of orbitals often changes a share by 10 to 60% of itself, and typically moves a centre by 0.1 eV, or by 0.3 for an early metal's d and 0.7 for a metal's p."}, "notes": ["Our DFT code projects the states on free atoms' orbitals, made orthogonal by Löwdin's method, and our own script averages over energy, so counts and shares are approximate.", "A shell's centre is the mean energy of the middle 80% of its filled states, over all its element's atoms, and its marks are the means around their 10% and 90% points. Its count includes its share of the bonds, so a formally empty shell has one too.", "Energies are from the Fermi level, and states are counted down to −12 eV. A shell may have gaps between its marks, so its centre is a mean and needn't be a level. Weight in a distant band can pull a mark far out, and the centre too.", "Densities of states are of both spins, and are converged to about 5%, except beside narrow peaks and in dips. Those at the Fermi level are averaged over about 0.1 eV, so beside a steep edge they take in its tail."], "caution": "Some of these results are doubtful; see the notes after them.", "values": {"filled_shells": {"Ru 4d": {"electrons_per_atom": 8.2, "centre_eV": -1.54, "lower_mark_eV": -2.8, "upper_mark_eV": -0.7}}, "states_at_the_fermi_level_per_eV_per_atom": 0.29, "mean_states_per_eV_per_atom_in_ranges_from_the_fermi_level": {"−1.5 to 0 eV": 0.65, "−0.3 to 0 eV": 0.33, "0 to 0.3 eV": 0.3, "0 to 1.5 eV": 0.37}, "shares_at_the_fermi_level_percent": {"Ru 4d": 21, "the rest": 79}, "states_at_the_fermi_level_per_eV_per_atom_of_its_element": {"Ru 4d": 0.56}}, "structure": {"cell": {"a": 10.185, "c": 3.505}, "sites": [["Mg", "8h", 0.3522, 0.3522, 0], ["Mg", "8i", 0.3293, 0, 0], ["Ru", "2a", 0, 0, 0]], "relaxed_in": "r²SCAN", "starting_structure": "a calculated one from the Alexandria database"}, "ground_state": {"method": "r²SCAN", "program": "our DFT code", "energy_above_hull_meV_per_atom": 47, "magnetic_order": "none"}, "notes_on_the_results": {"notes": ["Within 1.5 eV of the Fermi level the density of states, per eV and atom and averaged over about 0.1 eV, is highest (1.01) at −0.85 eV. It stays above half of that from −1.63 to −0.63 eV, which reaches beyond those 1.5 eV. Within 1.5 eV of the Fermi level it is lowest (0.27) at +0.05 eV.", "The rest of the states lies in shells that aren't named, such as most elements' outer s, or in no orbital, as between the atoms. At the Fermi level it is so large that the named shells are a poor description. Most metals' empty p shells aren't projected on, so their neighbours' counts and shares take in part of that weight.", "The remaining notes are on the crystal's structure and ground state.", "The crystal's relaxation moved far from the starting structure."]}, "run_times": {"this_property": ["Our DFT code, r²SCAN single point with density of states (9 atoms, 11×11×11 k-mesh, 20×20×20 k-mesh for the density of states): 44 s on 16 vCPUs (Intel Xeon)."]}}